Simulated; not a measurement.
{"material": "amorphous Si₁O₁.₂₂N₀.₅₂ on GaN", "family": "amorphous insulators on GaN and silicon carbide", "design": {"channel": "GaN", "host": "Si", "guest": null, "share": 0.1, "nitrogen": 0.3}, "what": "one periodic stack of amorphous Si₁O₁.₂₂N₀.₅₂ and GaN(0001), with two interfaces", "formula": "Ga120H18N146O62Si46", "method": "Quenched from the melt with the learned potential PET-MAD, and partly relaxed in r²SCAN with the channel's inner planes held. The barriers use this stack's line-up, HSE06 edges for the channel, and dielectric-dependent PBE0 edges for the vibrating glass. The channel is two mirrored halves, whose backs are capped with hydrogen and face each other across a gap.", "check_against_measurements": {"summary": "Barriers for holes were compared with 18 photoemission values from three groups, mostly of simple oxides on GaN. A change of insulator within one group's values was 0.63 eV off, against 1.03 eV for predicting no change, but among the metal oxides alone it was hardly better than predicting no change. Barriers for electrons failed the same check (1.6 eV off, no better than no change), and oxynitrides, the interface's own dipole and the other properties are unchecked.", "properties": {"barrier for holes": {"bar": "missed, with an error in a change of 0.63 eV, where 0.5 was allowed and predicting no change gives 1.03", "least_change_taken_as_resolved": "0.65 eV"}}, "failed": {"barrier for electrons": "an error in a change of 1.63 eV, against a bar of 0.50 and 1.60 for predicting no change"}}, "known_limit": "Against 12 measured cases on GaN and SiC, ten of this method's conduction edges were within about 0.8 eV, as often high as low. MgO's was about 3 eV too low, and that of an oxide of Al and Ti 1.5 eV too high. So a change in the barrier for electrons between insulators was no better than predicting none.", "caveats": ["By our own rule, a cell is partly crystallised if its cations' strongest Bragg peak is over half a perfect crystal's. Glassy ones have 0.15 to 0.4 of it, and some lie between.", "The hybrid's gaps of these glasses can miss those of real films by about 2 eV either way. Silica's is 9.9 eV against a measured 8.9 (Afanas'ev and Stesmans, 2000), and MgO's barriers on GaN are 2.3 eV for holes and 0.1 for electrons, against a measured 1.2 and 2.8 (Supardan and colleagues, 2019)."], "against_photoemission": "This very pair wasn't compared. In the check's SiO₂ on GaN, the barrier for holes is within 0.1 eV of the median of 2 series of measurements (whose values span 1.2 eV). Nitrogen moves the valence edge, and this design may miss by another amount.", "quench_ps": 13.8, "partly_crystallised": false, "strongest_bragg_peak_of_the_cations": 0.208, "barriers_ev": {"electrons": 3.646, "holes": -0.224}, "r2scan_gap_at_one_k_point_ev": 0.374, "largest_force_left_ev_angstrom": 0.11, "structure_from_learned_potential": {"lattice_angstrom": [[9.567, 5.524, 0.0], [-9.567, 5.524, 0.0], [0.0, 0.0, 45.541]], "sites_fractional": [["Ga", 0.0042, 0.4977, 0.6141], ["Ga", 0.1662, 0.8342, 0.6125], ["Ga", 0.9871, 0.986, 0.6138], ["Ga", 0.1686, 0.3291, 0.6143], ["Ga", 0.3343, 0.6716, 0.6174], ["Ga", 0.3343, 0.1698, 0.6108], ["Ga", 0.4969, 0.5006, 0.6232], ["Ga", 0.6626, 0.8368, 0.6201], ["Ga", 0.5013, 0.0028, 0.616], ["Ga", 0.6734, 0.3362, 0.6148], ["Ga", 0.8416, 0.6685, 0.6194], ["Ga", 0.8363, 0.1683, 0.6157], ["N", 0.1675, 0.6675, 0.6016], ["N", 0.3348, 0.0021, 0.6006], ["N", 0.1597, 0.1567, 0.6012], ["N", 0.3364, 0.503, 0.6036], ["N", 0.499, 0.8347, 0.6018], ["N", 0.5037, 0.3399, 0.6033], ["N", 0.6653, 0.6651, 0.6073], ["N", 0.8267, 0.9987, 0.6019], ["N", 0.6684, 0.1659, 0.602], ["N", 0.8381, 0.502, 0.6006], ["N", 0.9999, 0.8283, 0.6], ["N", 0.0027, 0.3309, 0.6008], ["Ga", 0.1671, 0.6662, 0.5586], ["Ga", 0.3342, 0.9998, 0.5579], ["Ga", 0.1647, 0.165, 0.5581], ["Ga", 0.3354, 0.5016, 0.5601], ["Ga", 0.5003, 0.8333, 0.5594], ["Ga", 0.5023, 0.3368, 0.5594], ["Ga", 0.6663, 0.6662, 0.5616], ["Ga", 0.831, 0.9993, 0.5591], ["Ga", 0.6669, 0.1663, 0.5591], ["Ga", 0.8344, 0.5013, 0.5588], ["Ga", 0.999, 0.8316, 0.558], ["Ga", 0.9998, 0.3327, 0.5584], ["N", 0.0, 0.5, 0.545], ["N", 0.1667, 0.8333, 0.545], ["N", 0.0, 0.0, 0.545], ["N", 0.1667, 0.3333, 0.545], ["N", 0.3333, 0.6667, 0.545], ["N", 0.3333, 0.1667, 0.545], ["N", 0.5, 0.5, 0.545], ["N", 0.6667, 0.8333, 0.545], ["N", 0.5, 0.0, 0.545], ["N", 0.6667, 0.3333, 0.545], ["N", 0.8333, 0.6667, 0.545], ["N", 0.8333, 0.1667, 0.545], ["Ga", 0.0, 0.5, 0.502], ["Ga", 0.1667, 0.8333, 0.502], ["Ga", 0.0, 0.0, 0.502], ["Ga", 0.1667, 0.3333, 0.502], ["Ga", 0.3333, 0.6667, 0.502], ["Ga", 0.3333, 0.1667, 0.502], ["Ga", 0.5, 0.5, 0.502], ["Ga", 0.6667, 0.8333, 0.502], ["Ga", 0.5, 0.0, 0.502], ["Ga", 0.6667, 0.3333, 0.502], ["Ga", 0.8333, 0.6667, 0.502], ["Ga", 0.8333, 0.1667, 0.502], ["N", 0.1667, 0.6667, 0.488], ["N", 0.3333, 1.0, 0.488], ["N", 0.1667, 0.1667, 0.488], ["N", 0.3333, 0.5, 0.488], ["N", 0.5, 0.8333, 0.488], ["N", 0.5, 0.3333, 0.488], ["N", 0.6667, 0.6667, 0.488], ["N", 0.8333, 1.0, 0.488], ["N", 0.6667, 0.1667, 0.488], ["N", 0.8333, 0.5, 0.488], ["N", 0.0, 0.8333, 0.488], ["N", 1.0, 0.3333, 0.488], ["Ga", 0.1667, 0.6667, 0.445], ["Ga", 0.3333, 1.0, 0.445], ["Ga", 0.1667, 0.1667, 0.445], ["Ga", 0.3333, 0.5, 0.445], ["Ga", 0.5, 0.8333, 0.445], ["Ga", 0.5, 0.3333, 0.445], ["Ga", 0.6667, 0.6667, 0.445], ["Ga", 0.8333, 1.0, 0.445], ["Ga", 0.6667, 0.1667, 0.445], ["Ga", 0.8333, 0.5, 0.445], ["Ga", 0.0, 0.8333, 0.445], ["Ga", 1.0, 0.3333, 0.445], ["N", 0.0, 0.5, 0.431], ["N", 0.1667, 0.8333, 0.431], ["N", 0.0, 0.0, 0.431], ["N", 0.1667, 0.3333, 0.431], ["N", 0.3333, 0.6667, 0.431], ["N", 0.3333, 0.1667, 0.431], ["N", 0.5, 0.5, 0.431], ["N", 0.6667, 0.8333, 0.431], ["N", 0.5, 0.0, 0.431], ["N", 0.6667, 0.3333, 0.431], ["N", 0.8333, 0.6667, 0.431], ["N", 0.8333, 0.1667, 0.431], ["Ga", 0.0, 0.5, 0.388], ["Ga", 0.1667, 0.8333, 0.388], ["Ga", 0.0, 0.0, 0.388], ["Ga", 0.1667, 0.3333, 0.388], ["Ga", 0.3333, 0.6667, 0.388], ["Ga", 0.3333, 0.1667, 0.388], ["Ga", 0.5, 0.5, 0.388], ["Ga", 0.6667, 0.8333, 0.388], ["Ga", 0.5, 0.0, 0.388], ["Ga", 0.6667, 0.3333, 0.388], ["Ga", 0.8333, 0.6667, 0.388], ["Ga", 0.8333, 0.1667, 0.388], ["N", 0.1667, 0.6667, 0.3739], ["N", 0.3333, 1.0, 0.3739], ["N", 0.1667, 0.1667, 0.3739], ["N", 0.3333, 0.5, 0.3739], ["N", 0.5, 0.8333, 0.3739], ["N", 0.5, 0.3333, 0.3739], ["N", 0.6667, 0.6667, 0.3739], ["N", 0.8333, 1.0, 0.3739], ["N", 0.6667, 0.1667, 0.3739], ["N", 0.8333, 0.5, 0.3739], ["N", 0.0, 0.8333, 0.3739], ["N", 1.0, 0.3333, 0.3739], ["H", 0.3333, 1.0, 0.3515], ["H", 0.1667, 0.1667, 0.3515], ["H", 0.3333, 0.5, 0.3515], ["H", 0.5, 0.8333, 0.3515], ["H", 0.6667, 0.6667, 0.3515], ["H", 0.6667, 0.1667, 0.3515], ["H", 0.8333, 0.5, 0.3515], ["H", 0.0, 0.8333, 0.3515], ["H", 1.0, 0.3333, 0.3515], ["Ga", 0.0076, 0.4992, 0.9994], ["Ga", 0.1834, 0.8378, 0.9989], ["Ga", 0.0006, 0.0027, 0.0019], ["Ga", 0.1701, 0.3302, 0.0015], ["Ga", 0.3373, 0.6618, 0.9999], ["Ga", 0.3383, 0.1671, 0.0016], ["Ga", 0.5049, 0.4977, 0.9997], ["Ga", 0.6721, 0.8286, 0.0001], ["Ga", 0.5017, 0.0022, 0.9994], ["Ga", 0.6691, 0.3375, 0.0016], ["Ga", 0.8404, 0.6685, 0.0014], ["Ga", 0.8329, 0.1692, 0.0008], ["N", 0.1725, 0.6675, 0.0146], ["N", 0.3375, 0.001, 0.0152], ["N", 0.167, 0.1629, 0.0147], ["N", 0.3388, 0.4963, 0.0149], ["N", 0.5054, 0.8334, 0.0119], ["N", 0.5018, 0.3327, 0.0155], ["N", 0.6725, 0.6643, 0.0149], ["N", 0.8346, 0.0022, 0.0136], ["N", 0.6681, 0.1678, 0.0147], ["N", 0.8416, 0.5035, 0.0137], ["N", 0.0084, 0.8377, 0.0116], ["N", 0.0002, 0.3316, 0.0145], ["Ga", 0.1675, 0.6667, 0.057], ["Ga", 0.3338, 0.9999, 0.0574], ["Ga", 0.1672, 0.1668, 0.0577], ["Ga", 0.3346, 0.4998, 0.0572], ["Ga", 0.5003, 0.8333, 0.0563], ["Ga", 0.5001, 0.3337, 0.0576], ["Ga", 0.6666, 0.6656, 0.0575], ["Ga", 0.8331, 0.0006, 0.0573], ["Ga", 0.6664, 0.1665, 0.0573], ["Ga", 0.8348, 0.5002, 0.0571], ["Ga", 0.0019, 0.8339, 0.0568], ["Ga", 0.9998, 0.3335, 0.0573], ["N", 0.0, 0.5, 0.0711], ["N", 0.1667, 0.8333, 0.0711], ["N", 0.0, 0.0, 0.0711], ["N", 0.1667, 0.3333, 0.0711], ["N", 0.3333, 0.6667, 0.0711], ["N", 0.3333, 0.1667, 0.0711], ["N", 0.5, 0.5, 0.0711], ["N", 0.6667, 0.8333, 0.0711], ["N", 0.5, 0.0, 0.0711], ["N", 0.6667, 0.3333, 0.0711], ["N", 0.8333, 0.6667, 0.0711], ["N", 0.8333, 0.1667, 0.0711], ["Ga", 0.0, 0.5, 0.1141], ["Ga", 0.1667, 0.8333, 0.1141], ["Ga", 0.0, 0.0, 0.1141], ["Ga", 0.1667, 0.3333, 0.1141], ["Ga", 0.3333, 0.6667, 0.1141], ["Ga", 0.3333, 0.1667, 0.1141], ["Ga", 0.5, 0.5, 0.1141], ["Ga", 0.6667, 0.8333, 0.1141], ["Ga", 0.5, 0.0, 0.1141], ["Ga", 0.6667, 0.3333, 0.1141], ["Ga", 0.8333, 0.6667, 0.1141], ["Ga", 0.8333, 0.1667, 0.1141], ["N", 0.1667, 0.6667, 0.1281], ["N", 0.3333, 1.0, 0.1281], ["N", 0.1667, 0.1667, 0.1281], ["N", 0.3333, 0.5, 0.1281], ["N", 0.5, 0.8333, 0.1281], ["N", 0.5, 0.3333, 0.1281], ["N", 0.6667, 0.6667, 0.1281], ["N", 0.8333, 1.0, 0.1281], ["N", 0.6667, 0.1667, 0.1281], ["N", 0.8333, 0.5, 0.1281], ["N", 0.0, 0.8333, 0.1281], ["N", 1.0, 0.3333, 0.1281], ["Ga", 0.1667, 0.6667, 0.1711], ["Ga", 0.3333, 1.0, 0.1711], ["Ga", 0.1667, 0.1667, 0.1711], ["Ga", 0.3333, 0.5, 0.1711], ["Ga", 0.5, 0.8333, 0.1711], ["Ga", 0.5, 0.3333, 0.1711], ["Ga", 0.6667, 0.6667, 0.1711], ["Ga", 0.8333, 1.0, 0.1711], ["Ga", 0.6667, 0.1667, 0.1711], ["Ga", 0.8333, 0.5, 0.1711], ["Ga", 0.0, 0.8333, 0.1711], ["Ga", 1.0, 0.3333, 0.1711], ["N", 0.0, 0.5, 0.1851], ["N", 0.1667, 0.8333, 0.1851], ["N", 0.0, 0.0, 0.1851], ["N", 0.1667, 0.3333, 0.1851], ["N", 0.3333, 0.6667, 0.1851], ["N", 0.3333, 0.1667, 0.1851], ["N", 0.5, 0.5, 0.1851], ["N", 0.6667, 0.8333, 0.1851], ["N", 0.5, 0.0, 0.1851], ["N", 0.6667, 0.3333, 0.1851], ["N", 0.8333, 0.6667, 0.1851], ["N", 0.8333, 0.1667, 0.1851], ["Ga", 0.0, 0.5, 0.2281], ["Ga", 0.1667, 0.8333, 0.2281], ["Ga", 0.0, 0.0, 0.2281], ["Ga", 0.1667, 0.3333, 0.2281], ["Ga", 0.3333, 0.6667, 0.2281], ["Ga", 0.3333, 0.1667, 0.2281], ["Ga", 0.5, 0.5, 0.2281], ["Ga", 0.6667, 0.8333, 0.2281], ["Ga", 0.5, 0.0, 0.2281], ["Ga", 0.6667, 0.3333, 0.2281], ["Ga", 0.8333, 0.6667, 0.2281], ["Ga", 0.8333, 0.1667, 0.2281], ["N", 0.1667, 0.6667, 0.2422], ["N", 0.3333, 1.0, 0.2422], ["N", 0.1667, 0.1667, 0.2422], ["N", 0.3333, 0.5, 0.2422], ["N", 0.5, 0.8333, 0.2422], ["N", 0.5, 0.3333, 0.2422], ["N", 0.6667, 0.6667, 0.2422], ["N", 0.8333, 1.0, 0.2422], ["N", 0.6667, 0.1667, 0.2422], ["N", 0.8333, 0.5, 0.2422], ["N", 0.0, 0.8333, 0.2422], ["N", 1.0, 0.3333, 0.2422], ["H", 0.3333, 1.0, 0.2646], ["H", 0.1667, 0.1667, 0.2646], ["H", 0.3333, 0.5, 0.2646], ["H", 0.5, 0.8333, 0.2646], ["H", 0.6667, 0.6667, 0.2646], ["H", 0.6667, 0.1667, 0.2646], ["H", 0.8333, 0.5, 0.2646], ["H", 0.0, 0.8333, 0.2646], ["H", 1.0, 0.3333, 0.2646], ["N", 0.0774, 0.7456, 0.7932], ["O", 0.5526, 0.4477, 0.8199], ["O", 0.3754, 0.4907, 0.7923], ["O", 0.0116, 0.245, 0.7019], ["O", 0.3795, 0.5908, 0.8489], ["N", 0.3238, 0.711, 0.658], ["Si", 0.8525, 0.1172, 0.6886], ["N", 0.0534, 0.5202, 0.9577], ["N", 0.3126, 0.0225, 0.9119], ["O", 0.9775, 0.8384, 0.6977], ["Si", 0.5023, 0.3348, 0.8772], ["O", 0.4883, 0.0121, 0.7587], ["O", 0.632, 0.341, 0.8577], ["N", 0.459, 0.4617, 0.667], ["Si", 0.9386, 0.6714, 0.819], ["Si", 0.2207, 0.7183, 0.7911], ["Si", 0.5749, 0.5476, 0.6959], ["N", 0.9058, 0.8046, 0.8237], ["Si", 0.6418, 0.184, 0.9479], ["N", 0.4673, 0.0039, 0.6577], ["O", 0.3195, 0.167, 0.9623], ["O", 0.7308, 0.5376, 0.9178], ["Si", 0.528, 0.5107, 0.7904], ["O", 0.3402, 0.1745, 0.6545], ["N", 0.4891, 0.3071, 0.9151], ["Si", 0.2924, 0.0358, 0.8744], ["O", 0.5445, 0.7075, 0.8958], ["Si", 0.189, 0.4883, 0.9482], ["N", 0.7242, 0.9594, 0.9161], ["O", 0.7541, 0.8831, 0.7448], ["O", 0.1884, 0.4931, 0.6962], ["O", 0.1097, 0.3408, 0.8623], ["Si", 0.0765, 0.6746, 0.9471], ["O", 0.152, 0.9705, 0.7488], ["O", 0.122, 0.7, 0.6964], ["O", 0.8731, 0.8185, 0.9153], ["O", 0.8115, 0.5152, 0.8122], ["Si", 0.6159, 0.7372, 0.7522], ["O", 0.6142, 0.2628, 0.7995], ["N", 0.2183, 0.8229, 0.9569], ["O", 0.1928, 0.479, 0.9124], ["Si", 0.0382, 0.6, 0.8775], ["Si", 0.0298, 0.2224, 0.8372], ["O", 0.1794, 0.4007, 0.7551], ["O", 0.4497, 0.8555, 0.7084], ["Si", 0.6043, 0.4217, 0.9398], ["O", 0.8712, 0.1947, 0.834], ["O", 0.5477, 0.4324, 0.7635], ["Si", 0.5514, 0.329, 0.74], ["O", 0.7339, 0.8077, 0.9636], ["Si", 0.2106, 0.4308, 0.7898], ["O", 0.6889, 0.184, 0.9132], ["N", 0.6622, 0.2714, 0.7462], ["O", 0.1938, 0.6454, 0.8676], ["N", 0.7686, 0.1308, 0.7751], ["Si", 0.525, 0.6278, 0.8646], ["Si", 0.0548, 0.9648, 0.8355], ["O", 0.0131, 0.0763, 0.8481], ["O", 0.6082, 0.8639, 0.6585], ["O", 0.9298, 0.6815, 0.9573], ["N", 0.0278, 0.4764, 0.6578], ["Si", 0.7556, 0.0782, 0.8113], ["Si", 0.8715, 0.6776, 0.9233], ["Si", 0.4306, 0.8602, 0.7443], ["Si", 0.6575, 0.3852, 0.8225], ["Si", 0.8158, 0.9003, 0.936], ["Si", 0.1302, 0.919, 0.7824], ["O", 0.9642, 0.0365, 0.9518], ["O", 0.5537, 0.9042, 0.8644], ["Si", 0.2736, 0.6384, 0.8373], ["O", 0.8846, 0.8688, 0.6459], ["N", 0.2659, 0.9872, 0.7006], ["N", 0.3406, 0.7955, 0.8201], ["O", 0.9404, 0.3528, 0.7422], ["O", 0.6516, 0.7286, 0.8429], ["Si", 0.1786, 0.6132, 0.6776], ["N", 0.168, 0.0317, 0.8079], ["O", 0.3518, 0.2021, 0.8675], ["N", 0.5917, 0.0423, 0.8142], ["N", 0.4967, 0.0378, 0.9587], ["N", 0.8017, 0.9562, 0.8025], ["Si", 0.0338, 0.2773, 0.7415], ["Si", 0.7486, 0.7915, 0.8134], ["Si", 0.8, 0.1337, 0.9216], ["O", 0.4273, 0.8525, 0.9157], ["O", 0.8372, 0.9683, 0.6927], ["O", 0.2547, 0.2207, 0.7044], ["Si", 0.0832, 0.36, 0.6742], ["O", 0.9599, 0.4383, 0.8871], ["Si", 0.7963, 0.3049, 0.7247], ["O", 0.1765, 0.8907, 0.6535], ["O", 0.5833, 0.4146, 0.7092], ["N", 0.6521, 0.6805, 0.7848], ["O", 0.5127, 0.4839, 0.8742], ["Si", 0.3353, 0.0283, 0.6665], ["O", 0.3939, 0.0012, 0.8568], ["O", 0.3963, 0.193, 0.7437], ["O", 0.7516, 0.1555, 0.7066], ["O", 0.7138, 0.6813, 0.6822], ["O", 0.4962, 0.7747, 0.7597], ["N", 0.9697, 0.2207, 0.9131], ["Si", 0.4722, 0.9395, 0.8377], ["O", 0.8876, 0.1844, 0.6559], ["Si", 0.0782, 0.1939, 0.9366], ["N", 0.67, 0.3376, 0.9603], ["Si", 0.4689, 0.8576, 0.6722], ["O", 0.9704, 0.6453, 0.8529], ["Si", 0.863, 0.4708, 0.6679], ["O", 0.5535, 0.6259, 0.7248], ["N", 0.9932, 0.1214, 0.7522], ["Si", 0.0589, 0.3697, 0.8929], ["Si", 0.3632, 0.9321, 0.9352], ["O", 0.123, 0.2876, 0.8083], ["N", 0.1769, 0.3054, 0.6551], ["O", 0.7825, 0.1615, 0.9589], ["O", 0.2696, 0.7689, 0.7574], ["Si", 0.8355, 0.0234, 0.7657], ["Si", 0.3107, 0.3001, 0.6725], ["O", 0.1305, 0.9385, 0.8644], ["Si", 0.8478, 0.8368, 0.6802], ["N", 0.1768, 0.5538, 0.8055], ["Si", 0.1171, 0.8392, 0.6888], ["O", 0.019, 0.6757, 0.91], ["O", 0.8442, 0.4382, 0.7025], ["Si", 0.6204, 0.1455, 0.7766], ["O", 0.8994, 0.6234, 0.6554], ["N", 0.1482, 0.3259, 0.9609], ["O", 0.1924, 0.1826, 0.9167], ["O", 0.3321, 0.6144, 0.9611], ["Si", 0.2586, 0.0969, 0.7257], ["O", 0.5517, 0.5014, 0.961], ["Si", 0.3299, 0.1731, 0.9273], ["Si", 0.5592, 0.8601, 0.8981], ["O", 0.7274, 0.3447, 0.6529]]}, "structure_after_r2scan": {"lattice_angstrom": [[9.567, 5.524, 0.0], [-9.567, 5.524, 0.0], [0.0, 0.0, 45.541]], "sites_fractional": [["Ga", 0.0028, 0.4976, 0.6147], ["Ga", 0.1652, 0.8345, 0.6132], ["Ga", 0.9851, 0.9859, 0.6143], ["Ga", 0.1663, 0.3294, 0.6148], ["Ga", 0.3334, 0.6723, 0.6174], ["Ga", 0.333, 0.1695, 0.6113], ["Ga", 0.4957, 0.5005, 0.6231], ["Ga", 0.6628, 0.8372, 0.6206], ["Ga", 0.5001, 0.0029, 0.6164], ["Ga", 0.6724, 0.3361, 0.6148], ["Ga", 0.8402, 0.6678, 0.6193], ["Ga", 0.8334, 0.1668, 0.6156], ["N", 0.1659, 0.6676, 0.6017], ["N", 0.3333, 0.002, 0.6008], ["N", 0.1588, 0.1575, 0.6016], ["N", 0.3349, 0.5028, 0.6036], ["N", 0.4986, 0.8353, 0.6019], ["N", 0.5024, 0.3393, 0.6032], ["N", 0.6645, 0.6651, 0.6072], ["N", 0.8256, 0.9981, 0.6016], ["N", 0.6666, 0.1657, 0.6018], ["N", 0.8377, 0.5018, 0.6006], ["N", 0.999, 0.8288, 0.6003], ["N", 0.001, 0.3311, 0.6011], ["Ga", 0.1668, 0.6663, 0.5589], ["Ga", 0.334, 0.9998, 0.5582], ["Ga", 0.1644, 0.165, 0.5585], ["Ga", 0.3352, 0.5017, 0.5603], ["Ga", 0.5003, 0.8335, 0.5597], ["Ga", 0.5022, 0.3368, 0.5596], ["Ga", 0.666, 0.6663, 0.5618], ["Ga", 0.8308, 0.9991, 0.5592], ["Ga", 0.6667, 0.1661, 0.5592], ["Ga", 0.8345, 0.5013, 0.5589], ["Ga", 0.999, 0.8317, 0.5584], ["Ga", 0.9998, 0.3329, 0.5587], ["N", 0.0, 0.5, 0.545], ["N", 0.1667, 0.8333, 0.545], ["N", 0.0, 0.0, 0.545], ["N", 0.1667, 0.3333, 0.545], ["N", 0.3333, 0.6667, 0.545], ["N", 0.3333, 0.1667, 0.545], ["N", 0.5, 0.5, 0.545], ["N", 0.6667, 0.8333, 0.545], ["N", 0.5, 0.0, 0.545], ["N", 0.6667, 0.3333, 0.545], ["N", 0.8333, 0.6667, 0.545], ["N", 0.8333, 0.1667, 0.545], ["Ga", 0.0, 0.5, 0.502], ["Ga", 0.1667, 0.8333, 0.502], ["Ga", 0.0, 0.0, 0.502], ["Ga", 0.1667, 0.3333, 0.502], ["Ga", 0.3333, 0.6667, 0.502], ["Ga", 0.3333, 0.1667, 0.502], ["Ga", 0.5, 0.5, 0.502], ["Ga", 0.6667, 0.8333, 0.502], ["Ga", 0.5, 0.0, 0.502], ["Ga", 0.6667, 0.3333, 0.502], ["Ga", 0.8333, 0.6667, 0.502], ["Ga", 0.8333, 0.1667, 0.502], ["N", 0.1667, 0.6667, 0.488], ["N", 0.3333, 1.0, 0.488], ["N", 0.1667, 0.1667, 0.488], ["N", 0.3333, 0.5, 0.488], ["N", 0.5, 0.8333, 0.488], ["N", 0.5, 0.3333, 0.488], ["N", 0.6667, 0.6667, 0.488], ["N", 0.8333, 1.0, 0.488], ["N", 0.6667, 0.1667, 0.488], ["N", 0.8333, 0.5, 0.488], ["N", 0.0, 0.8333, 0.488], ["N", 1.0, 0.3333, 0.488], ["Ga", 0.1667, 0.6667, 0.445], ["Ga", 0.3333, 1.0, 0.445], ["Ga", 0.1667, 0.1667, 0.445], ["Ga", 0.3333, 0.5, 0.445], ["Ga", 0.5, 0.8333, 0.445], ["Ga", 0.5, 0.3333, 0.445], ["Ga", 0.6667, 0.6667, 0.445], ["Ga", 0.8333, 1.0, 0.445], ["Ga", 0.6667, 0.1667, 0.445], ["Ga", 0.8333, 0.5, 0.445], ["Ga", 0.0, 0.8333, 0.445], ["Ga", 1.0, 0.3333, 0.445], ["N", 0.0, 0.5, 0.431], ["N", 0.1667, 0.8333, 0.431], ["N", 0.0, 0.0, 0.431], ["N", 0.1667, 0.3333, 0.431], ["N", 0.3333, 0.6667, 0.431], ["N", 0.3333, 0.1667, 0.431], ["N", 0.5, 0.5, 0.431], ["N", 0.6667, 0.8333, 0.431], ["N", 0.5, 0.0, 0.431], ["N", 0.6667, 0.3333, 0.431], ["N", 0.8333, 0.6667, 0.431], ["N", 0.8333, 0.1667, 0.431], ["Ga", 0.0, 0.5, 0.388], ["Ga", 0.1667, 0.8333, 0.388], ["Ga", 0.0, 0.0, 0.388], ["Ga", 0.1667, 0.3333, 0.388], ["Ga", 0.3333, 0.6667, 0.388], ["Ga", 0.3333, 0.1667, 0.388], ["Ga", 0.5, 0.5, 0.388], ["Ga", 0.6667, 0.8333, 0.388], ["Ga", 0.5, 0.0, 0.388], ["Ga", 0.6667, 0.3333, 0.388], ["Ga", 0.8333, 0.6667, 0.388], ["Ga", 0.8333, 0.1667, 0.388], ["N", 0.1667, 0.6667, 0.3739], ["N", 0.3333, 1.0, 0.3739], ["N", 0.1667, 0.1667, 0.3739], ["N", 0.3333, 0.5, 0.3739], ["N", 0.5, 0.8333, 0.3739], ["N", 0.5, 0.3333, 0.3739], ["N", 0.6667, 0.6667, 0.3739], ["N", 0.8333, 1.0, 0.3739], ["N", 0.6667, 0.1667, 0.3739], ["N", 0.8333, 0.5, 0.3739], ["N", 0.0, 0.8333, 0.3739], ["N", 1.0, 0.3333, 0.3739], ["H", 0.3333, 1.0, 0.3515], ["H", 0.1667, 0.1667, 0.3515], ["H", 0.3333, 0.5, 0.3515], ["H", 0.5, 0.8333, 0.3515], ["H", 0.6667, 0.6667, 0.3515], ["H", 0.6667, 0.1667, 0.3515], ["H", 0.8333, 0.5, 0.3515], ["H", 0.0, 0.8333, 0.3515], ["H", 1.0, 0.3333, 0.3515], ["Ga", 0.0052, 0.5007, 0.9991], ["Ga", 0.1808, 0.8383, 0.9986], ["Ga", 0.999, 0.0039, 0.0014], ["Ga", 0.1676, 0.3311, 0.0008], ["Ga", 0.3342, 0.6622, 0.9995], ["Ga", 0.3357, 0.168, 0.0009], ["Ga", 0.5026, 0.4986, 0.9995], ["Ga", 0.6697, 0.8297, 0.9998], ["Ga", 0.4991, 0.0036, 0.9988], ["Ga", 0.667, 0.3389, 0.0011], ["Ga", 0.8383, 0.6696, 0.0006], ["Ga", 0.8302, 0.1703, 0.0001], ["N", 0.1706, 0.6685, 0.0147], ["N", 0.3351, 0.0019, 0.015], ["N", 0.1652, 0.1645, 0.0146], ["N", 0.3366, 0.4971, 0.0147], ["N", 0.5029, 0.8343, 0.0118], ["N", 0.4995, 0.3333, 0.0153], ["N", 0.6709, 0.6657, 0.0147], ["N", 0.8329, 0.0035, 0.0134], ["N", 0.6659, 0.1689, 0.0145], ["N", 0.8396, 0.5048, 0.0136], ["N", 0.0064, 0.8385, 0.0117], ["N", 0.9978, 0.3328, 0.0143], ["Ga", 0.1673, 0.6668, 0.0568], ["Ga", 0.3335, 0.0, 0.0572], ["Ga", 0.1669, 0.167, 0.0574], ["Ga", 0.3342, 0.4997, 0.057], ["Ga", 0.4999, 0.8335, 0.056], ["Ga", 0.4998, 0.3336, 0.0574], ["Ga", 0.6667, 0.6657, 0.0572], ["Ga", 0.8329, 0.0009, 0.057], ["Ga", 0.6661, 0.1667, 0.057], ["Ga", 0.8346, 0.5004, 0.0568], ["Ga", 0.0017, 0.834, 0.0566], ["Ga", 0.9994, 0.3336, 0.0569], ["N", 0.0, 0.5, 0.0711], ["N", 0.1667, 0.8333, 0.0711], ["N", 0.0, 0.0, 0.0711], ["N", 0.1667, 0.3333, 0.0711], ["N", 0.3333, 0.6667, 0.0711], ["N", 0.3333, 0.1667, 0.0711], ["N", 0.5, 0.5, 0.0711], ["N", 0.6667, 0.8333, 0.0711], ["N", 0.5, 0.0, 0.0711], ["N", 0.6667, 0.3333, 0.0711], ["N", 0.8333, 0.6667, 0.0711], ["N", 0.8333, 0.1667, 0.0711], ["Ga", 0.0, 0.5, 0.1141], ["Ga", 0.1667, 0.8333, 0.1141], ["Ga", 0.0, 0.0, 0.1141], ["Ga", 0.1667, 0.3333, 0.1141], ["Ga", 0.3333, 0.6667, 0.1141], ["Ga", 0.3333, 0.1667, 0.1141], ["Ga", 0.5, 0.5, 0.1141], ["Ga", 0.6667, 0.8333, 0.1141], ["Ga", 0.5, 0.0, 0.1141], ["Ga", 0.6667, 0.3333, 0.1141], ["Ga", 0.8333, 0.6667, 0.1141], ["Ga", 0.8333, 0.1667, 0.1141], ["N", 0.1667, 0.6667, 0.1281], ["N", 0.3333, 1.0, 0.1281], ["N", 0.1667, 0.1667, 0.1281], ["N", 0.3333, 0.5, 0.1281], ["N", 0.5, 0.8333, 0.1281], ["N", 0.5, 0.3333, 0.1281], ["N", 0.6667, 0.6667, 0.1281], ["N", 0.8333, 1.0, 0.1281], ["N", 0.6667, 0.1667, 0.1281], ["N", 0.8333, 0.5, 0.1281], ["N", 0.0, 0.8333, 0.1281], ["N", 1.0, 0.3333, 0.1281], ["Ga", 0.1667, 0.6667, 0.1711], ["Ga", 0.3333, 1.0, 0.1711], ["Ga", 0.1667, 0.1667, 0.1711], ["Ga", 0.3333, 0.5, 0.1711], ["Ga", 0.5, 0.8333, 0.1711], ["Ga", 0.5, 0.3333, 0.1711], ["Ga", 0.6667, 0.6667, 0.1711], ["Ga", 0.8333, 1.0, 0.1711], ["Ga", 0.6667, 0.1667, 0.1711], ["Ga", 0.8333, 0.5, 0.1711], ["Ga", 0.0, 0.8333, 0.1711], ["Ga", 1.0, 0.3333, 0.1711], ["N", 0.0, 0.5, 0.1851], ["N", 0.1667, 0.8333, 0.1851], ["N", 0.0, 0.0, 0.1851], ["N", 0.1667, 0.3333, 0.1851], ["N", 0.3333, 0.6667, 0.1851], ["N", 0.3333, 0.1667, 0.1851], ["N", 0.5, 0.5, 0.1851], ["N", 0.6667, 0.8333, 0.1851], ["N", 0.5, 0.0, 0.1851], ["N", 0.6667, 0.3333, 0.1851], ["N", 0.8333, 0.6667, 0.1851], ["N", 0.8333, 0.1667, 0.1851], ["Ga", 0.0, 0.5, 0.2281], ["Ga", 0.1667, 0.8333, 0.2281], ["Ga", 0.0, 0.0, 0.2281], ["Ga", 0.1667, 0.3333, 0.2281], ["Ga", 0.3333, 0.6667, 0.2281], ["Ga", 0.3333, 0.1667, 0.2281], ["Ga", 0.5, 0.5, 0.2281], ["Ga", 0.6667, 0.8333, 0.2281], ["Ga", 0.5, 0.0, 0.2281], ["Ga", 0.6667, 0.3333, 0.2281], ["Ga", 0.8333, 0.6667, 0.2281], ["Ga", 0.8333, 0.1667, 0.2281], ["N", 0.1667, 0.6667, 0.2422], ["N", 0.3333, 1.0, 0.2422], ["N", 0.1667, 0.1667, 0.2422], ["N", 0.3333, 0.5, 0.2422], ["N", 0.5, 0.8333, 0.2422], ["N", 0.5, 0.3333, 0.2422], ["N", 0.6667, 0.6667, 0.2422], ["N", 0.8333, 1.0, 0.2422], ["N", 0.6667, 0.1667, 0.2422], ["N", 0.8333, 0.5, 0.2422], ["N", 0.0, 0.8333, 0.2422], ["N", 1.0, 0.3333, 0.2422], ["H", 0.3333, 1.0, 0.2646], ["H", 0.1667, 0.1667, 0.2646], ["H", 0.3333, 0.5, 0.2646], ["H", 0.5, 0.8333, 0.2646], ["H", 0.6667, 0.6667, 0.2646], ["H", 0.6667, 0.1667, 0.2646], ["H", 0.8333, 0.5, 0.2646], ["H", 0.0, 0.8333, 0.2646], ["H", 1.0, 0.3333, 0.2646], ["N", 0.0666, 0.7469, 0.7931], ["O", 0.5421, 0.4488, 0.8202], ["O", 0.3652, 0.4903, 0.7923], ["O", 0.0061, 0.2503, 0.7017], ["O", 0.3688, 0.5918, 0.849], ["N", 0.32, 0.7139, 0.6576], ["Si", 0.848, 0.1197, 0.6884], ["N", 0.0454, 0.5222, 0.9574], ["N", 0.3035, 0.0246, 0.9117], ["O", 0.9763, 0.842, 0.6974], ["Si", 0.4922, 0.3362, 0.8768], ["O", 0.4769, 0.0118, 0.7584], ["O", 0.6213, 0.3412, 0.8576], ["N", 0.458, 0.4648, 0.6666], ["Si", 0.9274, 0.6723, 0.8189], ["Si", 0.2091, 0.7186, 0.791], ["Si", 0.5705, 0.5505, 0.6963], ["N", 0.8954, 0.8058, 0.8238], ["Si", 0.6343, 0.1867, 0.9474], ["N", 0.4662, 0.0055, 0.6579], ["O", 0.3103, 0.1687, 0.9621], ["O", 0.7236, 0.5394, 0.9175], ["Si", 0.5189, 0.5129, 0.7907], ["O", 0.3397, 0.1771, 0.6548], ["N", 0.4809, 0.3086, 0.9149], ["Si", 0.2812, 0.0376, 0.8741], ["O", 0.533, 0.7086, 0.8958], ["Si", 0.1807, 0.4894, 0.9477], ["N", 0.7149, 0.9614, 0.9154], ["O", 0.7428, 0.8851, 0.7446], ["O", 0.1938, 0.5017, 0.697], ["O", 0.0991, 0.3432, 0.8616], ["Si", 0.068, 0.6764, 0.9468], ["O", 0.1438, 0.9725, 0.749], ["O", 0.1203, 0.7036, 0.6967], ["O", 0.8651, 0.8202, 0.915], ["O", 0.8004, 0.5155, 0.812], ["Si", 0.6067, 0.7389, 0.7525], ["O", 0.5995, 0.2628, 0.799], ["N", 0.2098, 0.8247, 0.9565], ["O", 0.1838, 0.4805, 0.912], ["Si", 0.0289, 0.6018, 0.8769], ["Si", 0.0179, 0.2225, 0.8367], ["O", 0.1709, 0.4014, 0.7549], ["O", 0.4412, 0.8546, 0.7085], ["Si", 0.5969, 0.4236, 0.9394], ["O", 0.8598, 0.1964, 0.8339], ["O", 0.5453, 0.4395, 0.7638], ["Si", 0.5434, 0.3316, 0.7408], ["O", 0.7258, 0.8096, 0.9629], ["Si", 0.2007, 0.431, 0.7897], ["O", 0.6807, 0.1863, 0.9129], ["N", 0.6517, 0.2705, 0.7459], ["O", 0.1844, 0.6477, 0.8674], ["N", 0.759, 0.133, 0.7748], ["Si", 0.5145, 0.6289, 0.8645], ["Si", 0.0448, 0.9663, 0.8354], ["O", 0.0028, 0.078, 0.8482], ["O", 0.6029, 0.8601, 0.6586], ["O", 0.9209, 0.6833, 0.9572], ["N", 0.0269, 0.4766, 0.6587], ["Si", 0.7452, 0.0801, 0.8109], ["Si", 0.8633, 0.6796, 0.923], ["Si", 0.4202, 0.8594, 0.7445], ["Si", 0.6461, 0.3851, 0.8222], ["Si", 0.8066, 0.9024, 0.9353], ["Si", 0.1196, 0.9214, 0.7827], ["O", 0.9548, 0.0385, 0.951], ["O", 0.5428, 0.9064, 0.8642], ["Si", 0.2644, 0.6401, 0.8368], ["O", 0.8779, 0.8685, 0.646], ["N", 0.2643, 0.9927, 0.7012], ["N", 0.3303, 0.7973, 0.8198], ["O", 0.9323, 0.3544, 0.7423], ["O", 0.6419, 0.7301, 0.8432], ["Si", 0.1777, 0.6179, 0.6781], ["N", 0.1596, 0.0344, 0.8081], ["O", 0.3407, 0.2043, 0.8676], ["N", 0.5812, 0.0442, 0.8139], ["N", 0.4891, 0.0407, 0.9584], ["N", 0.7915, 0.9583, 0.8024], ["Si", 0.0237, 0.277, 0.7422], ["Si", 0.7392, 0.7945, 0.8137], ["Si", 0.7916, 0.1358, 0.9211], ["O", 0.4178, 0.854, 0.9157], ["O", 0.8361, 0.9718, 0.693], ["O", 0.2505, 0.2232, 0.7044], ["Si", 0.09, 0.3683, 0.6757], ["O", 0.9507, 0.4412, 0.8872], ["Si", 0.7873, 0.3045, 0.7249], ["O", 0.1766, 0.8944, 0.654], ["O", 0.5734, 0.4146, 0.7096], ["N", 0.6423, 0.6831, 0.7852], ["O", 0.5031, 0.4857, 0.8745], ["Si", 0.3359, 0.0319, 0.6674], ["O", 0.3825, 0.0032, 0.8565], ["O", 0.3869, 0.1982, 0.7453], ["O", 0.7465, 0.1574, 0.7064], ["O", 0.7126, 0.6825, 0.683], ["O", 0.4848, 0.7735, 0.7598], ["N", 0.9611, 0.2236, 0.9126], ["Si", 0.4613, 0.9421, 0.8373], ["O", 0.8719, 0.1725, 0.6551], ["Si", 0.0692, 0.1956, 0.9358], ["N", 0.6641, 0.3406, 0.9599], ["Si", 0.466, 0.8585, 0.6726], ["O", 0.957, 0.6453, 0.8532], ["Si", 0.8604, 0.4711, 0.6683], ["O", 0.5464, 0.6289, 0.7246], ["N", 0.983, 0.1196, 0.7512], ["Si", 0.0502, 0.3725, 0.8923], ["Si", 0.355, 0.9352, 0.9348], ["O", 0.1105, 0.2871, 0.8078], ["N", 0.1745, 0.3067, 0.6556], ["O", 0.7747, 0.1631, 0.9586], ["O", 0.2586, 0.7683, 0.7572], ["Si", 0.826, 0.0254, 0.7655], ["Si", 0.3104, 0.3028, 0.6729], ["O", 0.1189, 0.94, 0.8648], ["Si", 0.8444, 0.8394, 0.6807], ["N", 0.1673, 0.5545, 0.8053], ["Si", 0.1169, 0.844, 0.6894], ["O", 0.0111, 0.6781, 0.9101], ["O", 0.837, 0.4391, 0.7027], ["Si", 0.6091, 0.1447, 0.7767], ["O", 0.8985, 0.6231, 0.6551], ["N", 0.1398, 0.3269, 0.9605], ["O", 0.1842, 0.1849, 0.9163], ["O", 0.3237, 0.6148, 0.9609], ["Si", 0.2527, 0.1006, 0.7266], ["O", 0.5453, 0.5034, 0.9609], ["Si", 0.3212, 0.175, 0.927], ["Si", 0.5486, 0.8614, 0.8976], ["O", 0.7261, 0.3461, 0.6527]]}, "definitions": "The barrier for holes is the channel's valence edge less the insulator's, and that for electrons is the insulator's conduction edge less the channel's. By our own rule, the glass's valence edge passes over one filled level for every 20 anions, which in oxides usually puts it 0.2 to 0.7 eV under the highest, and with nitrogen can put it further. Its conduction edge passes over up to as many empty levels that are spread over fewer than ten atoms.", "run_times": ["r²SCAN and HSE06 on the channel's crystal (4 atoms): 11 s on 16 vCPUs (Intel Xeon).", "melt, quench and vibrations of the glass with PET-MAD, 6 runs (118 atoms): 2,823 to 2,901 s each on 4 vCPUs (AMD EPYC).", "r²SCAN relaxation of the glass in the DFT code, 6 runs (118 atoms): 81 to 374 s each on 16 vCPUs (AMD EPYC, Intel Xeon).", "levels of the glass in the DFT code, once with HSE06 and twice with dielectric-dependent PBE0, 6 runs (118 atoms): 159 to 203 s each on 16 vCPUs (AMD EPYC).", "melt and quench of the insulator on the channel with PET-MAD, 10 runs (302 atoms): 615 to 4,286 s each on 16 vCPUs (AMD EPYC, Intel Xeon).", "r²SCAN relaxation of the stack in the DFT code, 10 runs (392 atoms): 285 to 813 s each on 16 vCPUs (AMD EPYC, Intel Xeon)."]}